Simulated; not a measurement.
{"material": "amorphous Al₀.₈Zn₀.₂O₁.₄ on monolayer WS₂", "family": "amorphous insulators on monolayer channels", "design": {"channel": "WS2", "host": "Al", "guest": "Zn", "share": 0.2, "nitrogen": 0}, "what": "one cell of amorphous Al₀.₈Zn₀.₂O₁.₄", "formula": "Al44Zn11O77", "method": "Quenched from the melt with the learned potential PET-MAD, which also gave the vibrations, and relaxed with its cell in r²SCAN (our DFT code). The gap with vibrations is from one snapshot, so its difference from the gap at rest is noisy. A gap is at Γ. It passes over one filled level for every 20 anions, and up to as many empty ones that are spread over fewer than ten atoms. Our DFT code is version 0.2.0, and VASP is version 6.6.1, in our patched build r10. PET-MAD gives forces in two ways, as the gradient of its energy and by a quicker direct prediction, which needn't agree with it. This cell was quenched with the gradient, and the glasses in the method's own check against measurements with the direct forces. The optical permittivity is from r²SCAN in VASP.", "check_against_measurements": {"summary": "This method failed its check, against 20 barriers for holes by photoemission on MoS₂ and WS₂ of one or more layers. A change of insulator was 1.31 eV off (root mean square), where 0.5 was allowed and predicting no change gives 1.28. The values were 1.0 eV off, and the worst, one each of TiO₂ and ZnO, 2.5 eV. Three changes of channel on silica were 0.95 eV off, against 0.57. Six conduction edges by internal photoemission were from 0.4 eV too low to 1.4 eV too high. These figures are from before hydrogen was tethered to the anions in the melt. The channel's gap, which the barrier for electrons subtracts, is unchecked, as are the density, the permittivity and the bonds.", "properties": {}}, "caveats": ["By our own rule, a cell is partly crystallised if its cations' strongest Bragg peak is over half a perfect crystal's. Glassy ones have 0.15 to 0.4 of it, and some lie between.", "The hybrid's gaps of these glasses can miss those of real films by about 2 eV either way. Silica's is 9.9 eV against a measured 8.9 (Afanas'ev and Stesmans, 2000)."], "quench_ps": 14.1, "partly_crystallised": false, "density_g_cm3": 3.183, "optical_permittivity_zz": 2.725, "gap_ev": {"r2scan": 3.643, "hse06": 4.827, "dielectric_dependent_pbe0": 6.745, "dielectric_dependent_pbe0_with_vibrations": 6.387}, "cations": {"Al": {"anions_around": 4.295, "median_bond_angstrom": 1.781}, "Zn": {"anions_around": 3.818, "median_bond_angstrom": 1.973}}, "largest_force_left_ev_angstrom": 0.031, "structure_from_learned_potential": {"lattice_angstrom": [[11.798, 0.0, 0.0], [0.0, 11.798, 0.0], [0.0, 0.0, 11.798]], "sites_fractional": [["Al", 0.7817, 0.5689, 0.7971], ["Al", 0.5014, 0.425, 0.1473], ["O", 0.9568, 0.5329, 0.1235], ["O", 0.0051, 0.7848, 0.5916], ["O", 0.3996, 0.6104, 0.4743], ["O", 0.2564, 0.5561, 0.2989], ["Zn", 0.1339, 0.8347, 0.3925], ["Al", 0.7368, 0.1896, 0.7951], ["Al", 0.1432, 0.22, 0.6738], ["O", 0.4476, 0.5505, 0.6919], ["O", 0.2644, 0.311, 0.7139], ["Al", 0.4213, 0.0322, 0.8985], ["O", 0.6142, 0.5912, 0.3434], ["Zn", 0.3335, 0.8978, 0.7131], ["O", 0.4469, 0.3872, 0.8589], ["O", 0.1371, 0.9532, 0.517], ["Al", 0.3108, 0.5951, 0.1622], ["O", 0.9444, 0.2231, 0.2938], ["Al", 0.8894, 0.2151, 0.4388], ["O", 0.0431, 0.515, 0.9227], ["O", 0.789, 0.0628, 0.8533], ["O", 0.8011, 0.6017, 0.9394], ["O", 0.7919, 0.8165, 0.5214], ["Al", 0.2688, 0.0317, 0.2723], ["O", 0.5632, 0.375, 0.2756], ["O", 0.2005, 0.5158, 0.1027], ["O", 0.3928, 0.1115, 0.0166], ["Zn", 0.5867, 0.4838, 0.6431], ["Al", 0.3458, 0.7537, 0.9468], ["O", 0.631, 0.1899, 0.6923], ["O", 0.8726, 0.2232, 0.7408], ["Zn", 0.9404, 0.7713, 0.2091], ["Al", 0.48, 0.0882, 0.1334], ["O", 0.9749, 0.0932, 0.1264], ["O", 0.1451, 0.867, 0.7349], ["Al", 0.4204, 0.67, 0.6119], ["Zn", 0.6185, 0.253, 0.5379], ["Al", 0.9193, 0.3464, 0.6667], ["Al", 0.7494, 0.7332, 0.0134], ["Zn", 0.8656, 0.4149, 0.1758], ["O", 0.0709, 0.097, 0.7142], ["O", 0.1074, 0.6017, 0.6918], ["Al", 0.1123, 0.0927, 0.4705], ["Al", 0.1535, 0.7381, 0.626], ["O", 0.9713, 0.8153, 0.3531], ["Al", 0.6728, 0.2722, 0.0552], ["Al", 0.6577, 0.4491, 0.366], ["Al", 0.5007, 0.11, 0.7034], ["O", 0.3075, 0.747, 0.6586], ["Al", 0.2838, 0.2178, 0.095], ["O", 0.8154, 0.6897, 0.7176], ["Zn", 0.9442, 0.6068, 0.6465], ["O", 0.1852, 0.0907, 0.1126], ["O", 0.2461, 0.2812, 0.9571], ["Al", 0.1887, 0.8033, 0.1449], ["O", 0.1236, 0.8785, 0.036], ["O", 0.5568, 0.0319, 0.837], ["O", 0.428, 0.6367, 0.9169], ["O", 0.664, 0.6938, 0.1225], ["O", 0.7003, 0.8408, 0.9321], ["O", 0.8896, 0.7463, 0.0681], ["Al", 0.9452, 0.6194, 0.9905], ["O", 0.8022, 0.4414, 0.3268], ["Al", 0.4458, 0.2649, 0.2884], ["Al", 0.0772, 0.1729, 0.2164], ["Zn", 0.2146, 0.3833, 0.2975], ["Al", 0.6837, 0.9498, 0.8414], ["Al", 0.5236, 0.6724, 0.4267], ["O", 0.3433, 0.3255, 0.3765], ["O", 0.6288, 0.4157, 0.5092], ["Zn", 0.1554, 0.4144, 0.9833], ["Al", 0.1246, 0.6155, 0.8469], ["O", 0.6759, 0.2738, 0.9031], ["O", 0.8671, 0.473, 0.7193], ["O", 0.9729, 0.1164, 0.5023], ["O", 0.3827, 0.1416, 0.7974], ["O", 0.5855, 0.1861, 0.129], ["O", 0.0485, 0.4665, 0.324], ["Al", 0.9261, 0.4686, 0.4125], ["O", 0.9144, 0.6002, 0.4805], ["O", 0.0212, 0.9962, 0.9021], ["O", 0.2108, 0.7299, 0.8919], ["Zn", 0.6342, 0.8742, 0.555], ["Al", 0.9354, 0.0672, 0.7928], ["Al", 0.823, 0.8315, 0.6694], ["Zn", 0.3226, 0.3011, 0.5336], ["O", 0.0994, 0.699, 0.1971], ["O", 0.5293, 0.1632, 0.3697], ["O", 0.1497, 0.1036, 0.3285], ["O", 0.91, 0.3503, 0.5117], ["Al", 0.5936, 0.4001, 0.8922], ["O", 0.9162, 0.9466, 0.703], ["O", 0.0068, 0.7172, 0.8798], ["Al", 0.0934, 0.8412, 0.8854], ["O", 0.1601, 0.2905, 0.1746], ["Al", 0.5646, 0.6636, 0.2144], ["O", 0.243, 0.5064, 0.8177], ["O", 0.179, 0.6997, 0.48], ["Al", 0.0734, 0.0199, 0.0392], ["O", 0.3687, 0.8936, 0.8844], ["O", 0.3149, 0.7354, 0.0995], ["O", 0.6939, 0.9002, 0.7027], ["O", 0.2166, 0.8924, 0.258], ["Al", 0.0857, 0.5506, 0.2022], ["O", 0.8071, 0.2746, 0.1148], ["Al", 0.1824, 0.4525, 0.6837], ["O", 0.3636, 0.142, 0.2225], ["Al", 0.2563, 0.5772, 0.4463], ["Al", 0.3906, 0.5297, 0.8279], ["O", 0.2342, 0.4649, 0.5442], ["O", 0.587, 0.971, 0.4241], ["Al", 0.6653, 0.0935, 0.3581], ["O", 0.4985, 0.764, 0.3117], ["O", 0.7422, 0.1847, 0.449], ["O", 0.6507, 0.493, 0.793], ["O", 0.4561, 0.1923, 0.5712], ["O", 0.7557, 0.065, 0.2499], ["O", 0.3898, 0.3304, 0.1471], ["O", 0.5472, 0.7328, 0.5591], ["O", 0.3713, 0.9868, 0.384], ["O", 0.0661, 0.3504, 0.6877], ["Al", 0.3379, 0.2788, 0.8399], ["Al", 0.8537, 0.1524, 0.1919], ["O", 0.4492, 0.9871, 0.6217], ["Al", 0.4876, 0.912, 0.3165], ["Al", 0.914, 0.7518, 0.4712], ["O", 0.502, 0.9548, 0.1807], ["O", 0.458, 0.5661, 0.1664], ["Al", 0.0531, 0.9462, 0.6423], ["O", 0.1984, 0.1893, 0.5412], ["Al", 0.4563, 0.0655, 0.4822], ["O", 0.6053, 0.4114, 0.0422]]}, "structure_after_r2scan": {"lattice_angstrom": [[11.819, -0.14, 0.122], [-0.14, 11.524, 0.081], [0.122, 0.081, 12.024]], "sites_fractional": [["Al", 0.7861, 0.5651, 0.801], ["Al", 0.5053, 0.429, 0.145], ["O", 0.9584, 0.5284, 0.124], ["O", 0.0101, 0.7827, 0.588], ["O", 0.403, 0.6078, 0.4754], ["O", 0.2623, 0.5593, 0.3003], ["Zn", 0.1312, 0.832, 0.3904], ["Al", 0.7361, 0.1875, 0.7957], ["Al", 0.1445, 0.2184, 0.6684], ["O", 0.4517, 0.5511, 0.6927], ["O", 0.2632, 0.3077, 0.7146], ["Al", 0.422, 0.034, 0.9007], ["O", 0.6194, 0.5946, 0.3407], ["Zn", 0.3304, 0.8967, 0.7181], ["O", 0.4471, 0.3862, 0.8573], ["O", 0.1332, 0.9546, 0.5136], ["Al", 0.3144, 0.5984, 0.1644], ["O", 0.94, 0.2234, 0.2884], ["Al", 0.8861, 0.2169, 0.4341], ["O", 0.0458, 0.5083, 0.9268], ["O", 0.7876, 0.0582, 0.8524], ["O", 0.8041, 0.5955, 0.9417], ["O", 0.7941, 0.8216, 0.5258], ["Al", 0.2713, 0.0313, 0.2886], ["O", 0.5644, 0.3783, 0.2721], ["O", 0.2018, 0.5197, 0.1073], ["O", 0.3918, 0.1084, 0.0195], ["Zn", 0.5952, 0.4928, 0.644], ["Al", 0.3433, 0.7523, 0.947], ["O", 0.6322, 0.1943, 0.6943], ["O", 0.8733, 0.2185, 0.7382], ["Zn", 0.9394, 0.7705, 0.2083], ["Al", 0.4758, 0.0865, 0.1346], ["O", 0.9691, 0.083, 0.1295], ["O", 0.1467, 0.8651, 0.7326], ["Al", 0.4222, 0.6688, 0.6094], ["Zn", 0.6223, 0.2595, 0.543], ["Al", 0.9213, 0.3442, 0.6629], ["Al", 0.7548, 0.7297, 0.0138], ["Zn", 0.8734, 0.4029, 0.1856], ["O", 0.0696, 0.0929, 0.7088], ["O", 0.1082, 0.5998, 0.6921], ["Al", 0.1076, 0.0962, 0.4673], ["Al", 0.1574, 0.7367, 0.6222], ["O", 0.9684, 0.8165, 0.3506], ["Al", 0.6749, 0.2723, 0.0528], ["Al", 0.6585, 0.4498, 0.3645], ["Al", 0.5001, 0.1128, 0.7048], ["O", 0.3093, 0.746, 0.6544], ["Al", 0.2826, 0.2183, 0.0941], ["O", 0.8148, 0.6877, 0.7187], ["Zn", 0.9457, 0.6086, 0.6454], ["O", 0.1747, 0.0989, 0.1023], ["O", 0.2492, 0.2842, 0.9595], ["Al", 0.1893, 0.8089, 0.1427], ["O", 0.1242, 0.8792, 0.0325], ["O", 0.5573, 0.0322, 0.8384], ["O", 0.4262, 0.6357, 0.9178], ["O", 0.6706, 0.6972, 0.1264], ["O", 0.7025, 0.8329, 0.9286], ["O", 0.8941, 0.7444, 0.0677], ["Al", 0.9474, 0.6139, 0.9921], ["O", 0.8035, 0.439, 0.3295], ["Al", 0.4437, 0.2669, 0.287], ["Al", 0.076, 0.1686, 0.2106], ["Zn", 0.2172, 0.3843, 0.2934], ["Al", 0.6799, 0.945, 0.8415], ["Al", 0.5293, 0.67, 0.4273], ["O", 0.3418, 0.3266, 0.374], ["O", 0.6283, 0.4244, 0.5084], ["Zn", 0.1546, 0.412, 0.9949], ["Al", 0.1248, 0.6113, 0.8451], ["O", 0.6776, 0.2724, 0.9032], ["O", 0.8699, 0.4697, 0.7211], ["O", 0.9683, 0.1183, 0.4967], ["O", 0.384, 0.1423, 0.8004], ["O", 0.5839, 0.1855, 0.1278], ["O", 0.0465, 0.4697, 0.3243], ["Al", 0.9247, 0.4719, 0.4133], ["O", 0.911, 0.6022, 0.4833], ["O", 0.0192, 0.9954, 0.8997], ["O", 0.2103, 0.7282, 0.8918], ["Zn", 0.6364, 0.8781, 0.5552], ["Al", 0.934, 0.0641, 0.7904], ["Al", 0.8151, 0.8314, 0.6716], ["Zn", 0.3254, 0.307, 0.5305], ["O", 0.0975, 0.7029, 0.1987], ["O", 0.523, 0.1643, 0.368], ["O", 0.1468, 0.1048, 0.3259], ["O", 0.9093, 0.3509, 0.5111], ["Al", 0.5923, 0.3981, 0.8915], ["O", 0.9157, 0.9407, 0.7042], ["O", 0.007, 0.7126, 0.8786], ["Al", 0.0948, 0.84, 0.8844], ["O", 0.1582, 0.295, 0.1736], ["Al", 0.5676, 0.67, 0.2168], ["O", 0.2446, 0.506, 0.813], ["O", 0.184, 0.7002, 0.4788], ["Al", 0.0673, 0.0201, 0.0347], ["O", 0.3666, 0.8939, 0.8834], ["O", 0.3143, 0.74, 0.0973], ["O", 0.6873, 0.8996, 0.7036], ["O", 0.2187, 0.894, 0.257], ["Al", 0.0836, 0.5516, 0.2011], ["O", 0.8075, 0.2698, 0.1121], ["Al", 0.1847, 0.4523, 0.6833], ["O", 0.3585, 0.1404, 0.2219], ["Al", 0.2606, 0.5771, 0.4447], ["Al", 0.3918, 0.5306, 0.8263], ["O", 0.2379, 0.4648, 0.5456], ["O", 0.5823, 0.9736, 0.4297], ["Al", 0.6589, 0.0986, 0.3587], ["O", 0.5, 0.7645, 0.3165], ["O", 0.7376, 0.1902, 0.4461], ["O", 0.6522, 0.493, 0.7924], ["O", 0.4586, 0.1982, 0.5727], ["O", 0.7483, 0.0608, 0.2543], ["O", 0.3905, 0.333, 0.1476], ["O", 0.5528, 0.7299, 0.5571], ["O", 0.3683, 0.9859, 0.3943], ["O", 0.067, 0.349, 0.6812], ["Al", 0.3341, 0.2798, 0.8392], ["Al", 0.8496, 0.146, 0.1915], ["O", 0.4475, 0.9891, 0.6258], ["Al", 0.4845, 0.9136, 0.3242], ["Al", 0.914, 0.7565, 0.4731], ["O", 0.4964, 0.9535, 0.1891], ["O", 0.4614, 0.572, 0.1659], ["Al", 0.0529, 0.9416, 0.6413], ["O", 0.1983, 0.1909, 0.5366], ["Al", 0.4546, 0.0678, 0.4882], ["O", 0.6056, 0.4122, 0.038]]}, "run_times": ["r²SCAN and HSE06 on the channel in our DFT code, 2 runs (3 to 12 atoms): 22 to 28 s each on 16 vCPUs (AMD EPYC, Intel Xeon).", "melt and quench of the film with PET-MAD, 16 runs (156 atoms): 2,107 to 2,993 s each on 4 vCPUs (AMD EPYC).", "relaxation of the sheet on the film with PET-MAD and D3, 16 runs (192 atoms): 374 to 849 s each on 4 vCPUs (AMD EPYC).", "r²SCAN+rVV10 relaxation of the stack in our DFT code, 16 runs (192 atoms): 47 to 209 s each on 16 vCPUs (AMD EPYC, Intel Xeon).", "melt, quench and vibrations of the glass with PET-MAD, on its energy's gradient, 6 runs (132 atoms): 2,473 to 5,121 s each on 4 vCPUs (AMD EPYC, Intel Xeon).", "r²SCAN relaxation of the glass in our DFT code, 6 runs (132 atoms): 145 to 935 s each on 16 vCPUs (AMD EPYC, Intel Xeon).", "levels of the glass in our DFT code, once with HSE06 and twice with dielectric-dependent PBE0, 6 runs (132 atoms): 199 to 347 s each on 16 vCPUs (AMD EPYC, Intel Xeon)."]}